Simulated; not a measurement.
{"formula": "Th8Co3IrSe4", "space_group": "R-3m", "property": "vacancy", "of": {"defect": "Th vacancy", "site": ["Th", "18h", 0.1631, 0.8369, 0.0964], "charge": 0}, "method": {"name": "r²SCAN+rVV10 supercell, relaxed in a fixed cell", "program": "dft", "known_error": "In 25 pure metals the vacancy's energy was 0.3 eV from the measured one on average and up to 1.1 eV off; no alloy or metallic compound was checked, and of magnetic compounds only two oxides, whose O vacancies were 0.3 and 0.9 eV too high."}, "notes": ["It is in a supercell of 64 atoms that repeats every 11.8 Å.", "In the compound the chemical potential of Th is at most its element's, and wherever it is lower, the vacancy costs less by as much.", "An element's sites are numbered in the order in which the structure lists them.", "The values leave out spin–orbit coupling."], "values": {"formation_energy_with_its_atom_put_in_its_element_eV": 3.08, "the_same_with_no_atom_moved_eV": 3.78, "element_as": "fcc Th (space group Fm-3m)", "change_of_net_moment_muB": 0.0}, "structure": {"cell": {"a": 8.065, "c": 21.81}, "sites": [["Th", "6c", 0, 0, 0.2353], ["Th", "18h", 0.1631, 0.8369, 0.0964], ["Co", "9d", 0.5, 0, 0.5], ["Ir", "3b", 0, 0, 0.5], ["Se", "3a", 0, 0, 0], ["Se", "9e", 0.5, 0, 0]], "relaxed_in": "r²SCAN+rVV10", "starting_structure": "a calculated one from the Alexandria database"}, "ground_state": {"method": "r²SCAN+rVV10", "program": "dft", "energy_above_hull_meV_per_atom": 35, "magnetic_order": "none"}, "notes_on_the_results": {"notes": ["Of the sites that DFT relaxed, the cheapest is Th2.", "Relaxing moves the nearest atoms: 2 Co by 0.38 Å inwards; 1 Ir by 0.50 Å inwards; 3 Se by 0.14 Å outwards. The distances that shorten by 0.4 Å or more, to under 3.6 Å, are 2 Co–Ir from 4.03 to 3.15 Å and 1 Co–Co from 4.03 to 3.24 Å.", "A learned potential (PET-OMat) gave DFT its first guesses, and found no other low minimum by pushing the atoms around this vacancy. From the undistorted crystal, DFT reached the same energy. Also relaxed: Th1, 0.39 eV higher (its largest move is Co's 0.54 Å and its shortest new contact is Co–Co at 3.11 Å). That comparison is only on the relaxation's coarser k-points."]}, "run_times": {"this_property": ["The learned potential PET-OMat, relaxations of a supercell with a vacancy (63 atoms, 2 defect positions): 37 s on 16 vCPUs (Intel Xeon).", "r²SCAN+rVV10 relaxation in a fixed cell, 5 runs (3×3×3 k-mesh): from 2.3 min (63 atoms, 8 steps) to 16 min (63 atoms, 11 steps) on 16 vCPUs, summing to 33 min.", "r²SCAN+rVV10 single point, 12 runs: from 28 s (16 atoms, 432 k-points) to 17 min (63 atoms, 3×3×3 k-mesh, spin-polarised) on 16 vCPUs, summing to 83 min.", "r²SCAN+rVV10 single point (16 atoms, 108 k-points): 42 s on 4 vCPUs (Intel Xeon).", "Together these used 31 vCPU-hours.", "Its runs, timed or not, include those on the perfect crystal, but not any shared ones behind its element's energy."]}}